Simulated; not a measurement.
{"material": "amorphous SiO₂/largely crystalline HfO₂ with an oxide layer of Ca", "family": "dipole layers between amorphous silica and largely crystalline hafnia", "design": {"dopant": "Ca", "codopant": null, "share": 50}, "added_cations_1e14_per_cm2": {"Ca": 7.26}, "method": "Learned potentials made this structure. NEP89 quenched the two films, and PET-MAD relaxed them, and then, with every mass set to 25 u, melted the middle of the stack at 5000 K, held it at 3200 K for 4.5 ps, cooled it to 1400 K in 9 ps and then to 100 K, and relaxed it. r²SCAN at 500 eV (PAW, Γ point, dipole correction) then relaxed it for up to 12 steps, towards 0.12 eV/Å. Atoms tagged 0 stayed where the potentials put them, and those tagged 2 moved as one body. The undoped stacks' and crystalline oxides' values were calculated beforehand in the DFT code, with the same PAW files. A threshold shift is the vacuum step of a blank, which is the same stack with a layer of HfO₂, less this stack's.", "check_against_measurements": "This method missed its check: for six elements, differences between mean shifts were 0.32 V off, where 0.25 was allowed and predicting no change gives 0.44. That supports a large change's direction, and not its size. The other quantities are unchecked. No measured shift was compared for Ca.", "limits": "There is no silicon channel, gate metal or fixed charge, and the layer was put at the interface by hand. The potentials have no explicit long-range electrostatics. PET-MAD's energies favour large dipoles more than r²SCAN's do, so it probably exaggerates differences between layers. The slab's free faces can set its gap. The melt's height is fixed by an assumed volume for each oxide, which the added thickness mostly repeats.", "note": "This is one small glass. Its step scatters from glass to glass by 0.6 to 1.2 V, depending on the layer, so only the mean of many is a prediction. A state's shares are as the DFT code divides it among the atoms, and another division would give other shares.", "zero_of_the_shifts": "The blank only adds HfO₂ to HfO₂, which should shift nothing, yet its vacuum step lies 0.26 ± 0.05 V from that of the stack with no layer, for an unknown cause. So the zero of these shifts is unsure by about that much, and those from the blank were mostly more negative than the measured ones.", "threshold_shift_of_all_cells_V": {"mean": -0.842, "standard_error": 0.079, "cells": 128, "mean_from_the_stack_with_no_layer": -0.578}, "r2SCAN": {"vacuum_step_hafnia_less_silica_eV": 0.028, "slab_gap_eV": 2.519, "highest_filled_state_shares": {"Si": 0.0, "O": 0.95, "Hf": 0.04, "Ca": 0.01}, "lowest_empty_state_shares": {"Si": 0.56, "O": 0.44, "Hf": 0.0, "Ca": 0.01}, "threshold_shift_V": -1.807, "largest_force_left_eV_per_angstrom": 0.449, "dopants": {"Ca": {"effective_coordination_number": 4.72, "oxygen_bond_angstrom": 2.349, "share_of_its_oxygens_on_Si": 0.6, "share_of_its_oxygens_on_Hf": 0.53}}, "Si_O_Si_bridges": 38, "oxygens_on_one_Si": 18, "O_O_bonds": 0}, "structure_from_the_learned_potentials": {"cell_angstrom": [10.5, 10.5, 29.0], "elements": "Si O O Si O O O O O O O O O O Si O O O O Si O Si O Si O O O Si O O Si O Si Si O O O O O Si O O Si Si Si Si Si O O O O O O Si Si O O O Si Si Si Si O O O O O O Si Si O O O O O Hf O O Hf Hf O O O Hf Hf O Hf O Hf O O Hf O O O O O O O O O O Hf Hf O Hf O Hf Hf Hf O O Hf O O O O O O O O Hf O O O O O O Hf O O Hf O Hf Hf O Hf O Hf Hf Hf O O O O Ca O O Ca O Ca O Ca Ca Ca Ca Ca O O O", "tags": "0110000011001011011111110101001001100110111010111110011011000011000001101222211212122212221112222212212111211111211122111211212112221111222121221111111111111111", "positions_angstrom": [[5.218, 5.362, 8.133], [9.592, 4.322, 14.734], [8.275, 3.658, 9.5], [4.324, 3.213, 6.244], [1.137, 1.319, 6.06], [6.629, 0.207, 6.262], [0.399, 10.289, 8.214], [4.559, 6.758, 7.574], [3.199, 3.37, 10.133], [0.843, 0.153, 14.394], [2.836, 3.386, 5.602], [2.194, 7.564, 6.79], [0.724, 8.402, 10.196], [7.838, 1.337, 8.38], [2.076, 4.043, 9.11], [7.291, 4.044, 13.212], [4.456, 1.588, 6.373], [8.792, 9.36, 9.762], [7.64, 6.843, 10.633], [6.861, 8.936, 15.032], [5.239, 5.195, 9.733], [4.675, 9.59, 9.49], [4.257, 10.226, 10.866], [4.782, 3.788, 10.498], [0.028, 6.51, 5.642], [9.853, 10.469, 12.146], [10.154, 7.907, 7.795], [8.197, 4.949, 14.165], [5.563, 3.87, 5.368], [4.366, 4.037, 7.667], [8.596, 10.361, 11.223], [4.326, 9.26, 6.421], [7.028, 4.199, 6.07], [9.597, 4.337, 9.005], [0.774, 8.38, 13.038], [3.38, 8.829, 8.786], [7.637, 2.713, 6.278], [5.952, 8.578, 9.6], [1.888, 0.057, 11.935], [1.472, 2.885, 6.338], [3.893, 9.742, 13.416], [7.35, 9.419, 11.646], [7.351, 8.342, 10.39], [0.607, 7.782, 6.472], [5.721, 1.038, 16.21], [0.201, 0.11, 6.593], [0.73, 10.001, 12.939], [4.797, 4.172, 12.039], [6.09, 10.375, 15.129], [3.999, 7.194, 12.539], [3.829, 1.735, 12.57], [1.792, 2.91, 7.93], [9.182, 0.542, 6.281], [4.199, 8.179, 13.805], [7.438, 2.226, 9.686], [9.522, 5.233, 7.691], [5.91, 2.666, 9.992], [0.42, 3.94, 9.734], [10.381, 8.952, 9.027], [7.81, 1.194, 6.778], [5.103, 0.162, 6.814], [3.623, 8.076, 7.36], [2.291, 5.585, 9.02], [8.06, 1.36, 10.895], [5.194, 0.178, 8.422], [0.514, 9.245, 5.757], [6.644, 5.122, 7.365], [0.252, 3.848, 5.865], [9.777, 5.136, 6.104], [3.477, 0.235, 12.216], [4.61, 1.965, 15.518], [8.309, 4.967, 5.382], [0.513, 2.372, 16.713], [5.494, 8.389, 21.807], [5.496, 5.67, 21.623], [1.998, 6.925, 23.205], [1.997, 5.671, 21.623], [2.07, 3.45, 14.718], [9.098, 5.263, 19.394], [5.492, 1.669, 23.196], [7.541, 9.665, 19.983], [3.742, 0.376, 23.561], [3.727, 9.793, 19.942], [7.243, 9.507, 22.093], [0.245, 4.262, 22.111], [1.992, 3.144, 21.814], [0.173, 6.59, 13.557], [7.241, 2.817, 23.63], [8.991, 1.669, 23.199], [8.994, 3.148, 21.818], [5.393, 6.892, 18.438], [0.844, 2.77, 18.633], [2.602, 1.775, 18.795], [7.243, 8.071, 23.627], [1.988, 0.421, 21.61], [8.998, 5.676, 21.629], [8.991, 0.422, 21.61], [1.996, 8.391, 21.807], [8.723, 6.253, 13.31], [0.242, 2.816, 23.632], [5.492, 0.418, 21.609], [8.974, 10.39, 17.981], [3.744, 4.259, 22.103], [1.932, 10.401, 19.264], [0.99, 6.314, 15.382], [5.403, 5.329, 19.509], [3.746, 8.073, 23.626], [1.835, 5.822, 19.374], [7.437, 3.177, 17.746], [0.764, 4.238, 15.83], [0.023, 6.719, 19.323], [3.61, 4.606, 19.918], [5.495, 6.923, 23.206], [5.894, 4.483, 17.722], [1.496, 4.634, 17.767], [8.529, 4.968, 17.451], [7.241, 0.375, 23.566], [3.748, 5.628, 23.578], [0.391, 4.324, 20.035], [6.79, 8.254, 16.542], [6.93, 1.952, 19.238], [3.745, 9.508, 22.089], [7.24, 4.57, 20.006], [0.245, 1.205, 19.674], [7.245, 5.628, 23.583], [2.003, 9.907, 17.301], [8.995, 8.394, 21.815], [0.309, 9.265, 19.952], [8.662, 0.944, 19.608], [5.495, 3.144, 21.811], [0.252, 5.629, 23.586], [1.991, 1.669, 23.198], [5.847, 8.018, 14.075], [1.836, 8.004, 16.54], [6.96, 6.329, 17.088], [8.034, 7.018, 18.779], [0.246, 9.51, 22.091], [0.24, 0.375, 23.566], [8.997, 6.926, 23.211], [9.436, 8.5, 18.686], [7.244, 4.262, 22.108], [9.19, 2.976, 18.768], [3.742, 2.817, 23.627], [0.249, 8.072, 23.625], [7.137, 1.947, 16.24], [4.757, 1.47, 19.6], [5.268, 0.463, 17.631], [8.354, 9.148, 14.579], [2.443, 1.292, 15.689], [1.224, 5.56, 12.326], [5.716, 9.07, 18.691], [3.329, 7.966, 15.167], [9.615, 10.431, 15.841], [2.296, 7.052, 10.907], [6.212, 6.115, 12.395], [2.519, 3.675, 12.606], [5.672, 2.562, 13.611], [2.516, 7.222, 18.191], [7.158, 5.566, 15.273], [10.335, 8.315, 16.943]]}, "structure_after_r2SCAN": {"cell_angstrom": [10.5, 10.5, 29.0], "elements": "Si O O Si O O O O O O O O O O Si O O O O Si O Si O Si O O O Si O O Si O Si Si O O O O O Si O O Si Si Si Si Si O O O O O O Si Si O O O Si Si Si Si O O O O O O Si Si O O O O O Hf O O Hf Hf O O O Hf Hf O Hf O Hf O O Hf O O O O O O O O O O Hf Hf O Hf O Hf Hf Hf O O Hf O O O O O O O O Hf O O O O O O Hf O O Hf O Hf Hf O Hf O Hf Hf Hf O O O O Ca O O Ca O Ca O Ca Ca Ca Ca Ca O O O", "tags": "0110000011001011011111110101001001100110111010111110011011000011000001101222211212122212221112222212212111211111211122111211212112221111222121221111111111111111", "positions_angstrom": [[5.218, 5.362, 8.133], [9.82, 3.922, 14.439], [8.294, 3.622, 9.539], [4.324, 3.213, 6.244], [1.137, 1.319, 6.06], [6.629, 0.207, 6.262], [0.399, 10.289, 8.214], [4.559, 6.758, 7.574], [3.202, 3.301, 10.107], [0.939, -0.329, 14.298], [2.836, 3.386, 5.602], [2.194, 7.564, 6.79], [0.707, 8.379, 10.182], [7.838, 1.337, 8.38], [2.062, 4.033, 9.118], [7.504, 3.025, 13.052], [4.456, 1.588, 6.373], [8.798, 9.338, 9.678], [7.766, 6.776, 10.364], [7.312, 7.999, 14.796], [5.283, 5.112, 9.734], [4.711, 9.556, 9.475], [4.438, 10.235, 10.871], [4.796, 3.682, 10.462], [0.028, 6.51, 5.642], [9.982, 10.227, 12.074], [10.154, 7.907, 7.795], [8.302, 4.151, 13.834], [5.563, 3.87, 5.368], [4.366, 4.037, 7.667], [8.667, 10.253, 11.204], [4.326, 9.26, 6.421], [7.028, 4.199, 6.07], [9.573, 4.394, 9.053], [0.737, 7.935, 12.895], [3.38, 8.829, 8.786], [7.637, 2.713, 6.278], [6.006, 8.551, 9.53], [2.109, -0.556, 11.928], [1.472, 2.885, 6.338], [4.273, 9.43, 13.381], [7.463, 9.247, 11.617], [7.427, 8.285, 10.265], [0.607, 7.782, 6.472], [6.309, 0.208, 15.963], [0.201, 0.11, 6.593], [0.818, 9.545, 12.83], [4.824, 3.995, 12.018], [7.086, 9.616, 14.968], [4.151, 6.994, 12.256], [3.649, 1.445, 12.772], [1.792, 2.91, 7.93], [9.182, 0.542, 6.281], [4.426, 7.804, 13.616], [7.484, 2.171, 9.727], [9.522, 5.233, 7.691], [5.938, 2.578, 9.981], [0.419, 3.945, 9.714], [10.381, 8.952, 9.027], [7.81, 1.194, 6.778], [5.103, 0.162, 6.814], [3.623, 8.076, 7.36], [2.33, 5.566, 9.064], [8.161, 1.239, 10.858], [5.194, 0.178, 8.422], [0.514, 9.245, 5.757], [6.644, 5.122, 7.365], [0.252, 3.848, 5.865], [9.777, 5.136, 6.104], [3.621, -0.064, 12.276], [5.062, 0.972, 15.304], [8.309, 4.967, 5.382], [0.874, 1.882, 16.476], [5.912, 7.664, 21.589], [5.913, 4.945, 21.404], [2.415, 6.2, 22.986], [2.414, 4.946, 21.404], [2.467, 3.175, 14.664], [9.5, 4.57, 19.189], [5.91, 0.944, 22.978], [8.029, 8.886, 19.744], [4.16, -0.349, 23.342], [4.13, 9.097, 19.7], [7.661, 8.782, 21.875], [0.662, 3.537, 21.892], [2.409, 2.419, 21.596], [-0.096, 6.218, 13.561], [7.658, 2.091, 23.412], [9.408, 0.944, 22.98], [9.411, 2.422, 21.599], [5.755, 6.092, 18.22], [1.309, 2.157, 18.386], [3.048, 1.115, 18.505], [7.661, 7.346, 23.408], [2.405, -0.304, 21.391], [9.416, 4.95, 21.411], [9.408, -0.303, 21.392], [2.414, 7.666, 21.588], [8.59, 5.444, 12.854], [0.659, 2.091, 23.414], [5.91, -0.307, 21.39], [9.361, 9.765, 17.8], [4.161, 3.534, 21.885], [2.326, 9.751, 19.03], [1.065, 5.871, 15.222], [5.782, 4.547, 19.304], [4.163, 7.348, 23.407], [2.202, 5.23, 19.199], [7.875, 2.441, 17.594], [0.979, 3.797, 15.668], [0.372, 6.078, 19.206], [3.966, 3.923, 19.687], [5.912, 6.198, 22.987], [6.282, 3.679, 17.528], [1.782, 4.112, 17.558], [8.939, 4.242, 17.186], [7.658, -0.35, 23.347], [4.165, 4.903, 23.359], [0.829, 3.66, 19.821], [7.127, 7.408, 16.303], [7.378, 1.226, 19.081], [4.162, 8.782, 21.871], [7.658, 3.838, 19.78], [0.719, 0.591, 19.449], [7.662, 4.903, 23.365], [2.326, 9.32, 17.064], [9.412, 7.669, 21.597], [0.697, 8.635, 19.744], [9.153, 0.295, 19.427], [5.912, 2.418, 21.593], [0.67, 4.904, 23.368], [2.408, 0.944, 22.979], [6.074, 7.44, 13.846], [2.084, 7.433, 16.367], [7.309, 5.503, 16.872], [8.396, 6.266, 18.544], [0.663, 8.784, 21.873], [0.657, -0.351, 23.348], [9.414, 6.201, 22.993], [9.739, 7.834, 18.602], [7.661, 3.536, 21.89], [9.634, 2.31, 18.596], [4.159, 2.092, 23.408], [0.666, 7.347, 23.407], [7.594, 1.276, 16.066], [5.213, 0.679, 19.31], [5.886, -0.408, 17.378], [8.83, 7.777, 14.309], [2.733, 0.765, 15.422], [1.089, 5.324, 12.298], [6.119, 8.252, 18.55], [3.557, 7.474, 14.936], [9.69, 9.661, 15.646], [2.134, 6.954, 11.069], [6.382, 5.869, 12.061], [2.467, 3.529, 12.527], [5.484, 2.546, 13.786], [2.828, 6.648, 17.994], [7.284, 4.728, 15.017], [10.611, 7.738, 16.826]]}, "run_times": ["melt and quench of 2 cells with the learned potential PET-MAD, 64 runs (160 atoms): 2,224 to 5,007 s each on 4 vCPUs (AMD EPYC, Intel Xeon).", "r²SCAN relaxation, 128 runs (160 atoms): 94 to 841 s each on 16 vCPUs (AMD EPYC, Intel Xeon).", "HSE06 single point, 4 runs (160 atoms): 440 to 697 s each on 16 vCPUs (AMD EPYC, Intel Xeon)."]}